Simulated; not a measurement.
{"molecule": "CoCp(NCMe)", "what": "The cross section and rate for the ionisation of (acetonitrile)(cyclopentadienyl)cobalt by electrons, with its polarisability, in the gas", "formula": "C7H8CoN", "ligands": {"Cp": "cyclopentadienyl", "NCMe": "acetonitrile"}, "about": "Each species is calculated as one molecule in vacuum, in its lowest form found. Molecules are chosen to fill series, and some have never been made.", "note": "CoCp(NCMe) has 1 further Co–C contact at a bonding distance (1.94 Å).", "series": ["The ions of MCp(NCMe), in the gas", "The ions of CoCpL (L neutral), in the gas"], "method": {"structure": "The lowest form found of the neutral, a triplet, from starts that the learned potential OrbMol-v2 proposed. It was relaxed in ωB97X-D3(BJ), in PySCF.", "cross_section": "The binary-encounter-Bethe (BEB) model of Kim and Rudd (Phys. Rev. A 50, 3954), a formula with no fitted constant, on the binding and kinetic energies of Hartree–Fock orbitals from PySCF 2.15.1. Those are in def2-TZVP. The level with the largest share (33%) of the orbital that ωB97X-D3(BJ)'s ion lacks is moved to ωB97M-V's vertical ionisation energy, as is any that lies above that, and the others keep Hartree–Fock's energies, which are often too deep. The rates depend strongly on those levels, so they're rougher than the peak. It's the total over all the ions that a collision gives, but leaves out excitation followed by autoionisation. Orbitals of like energies are listed together. Atoms beyond Ne have that basis uncontracted, and SBKJC core potentials, after Huo and Kim (Chem. Phys. Lett. 319, 576). Ionisation from those cores is left out.", "on_G₀W₀'s_levels": "The same sum, on ωB97X-D3(BJ)'s orbitals in that basis, with their binding energies from PySCF's G₀W₀ (density-fitted, by analytic continuation), and with no level moved. Each estimates a band of the photoelectron spectrum, without spin–orbit coupling, though beyond about 20 eV a real band often breaks up into satellites. Levels that DFT puts deeper than 40 eV only keep DFT's energies, and are marked so. A level's make-up is Löwdin's, in the free atoms' orbitals. Each spin has levels of its own, which only roughly stand for the ion's multiplets.", "dipole_and_polarisability": "ωB97M-V without its VV10 term, in PySCF, with all electrons in x2c-TZVPPall and diffuse functions. The polarisability is the electronic part alone, from the dipole in small static fields."}, "checks_against_measurements": ["On 1 measured peak cross section of a transition metal's compound, BEB on Hartree–Fock's levels is off by 0.30 Å² (2.0%), but that is too few to judge. BEB on G₀W₀'s levels is off by 9.7%.", "The rates, and the cross sections away from the peak, aren't checked.", "On 23 measured first photoelectron bands of transition metals' compounds (mostly closed shells), G₀W₀ is off by a mean of 0.25 eV (2.6%) and at most 0.7 eV, which passes the limit of 5% that was set beforehand. Their deeper levels aren't checked.", "On 16 measured polarisabilities (of hydrides, halides, three metallocenes and OsO4), ωB97M-V is off by a mean of 0.31 Å³ (3.6%), which passes the limit of 6% that was set beforehand, as do its trends. It had no case like this one, so this counts as unchecked."], "doubts": ["Some of these results are doubtful; see the notes after them."], "vertical_ionisation_energy_eV": {"ωB97M-V": 6.97, "PBE0-D3(BJ)": 6.89, "r²SCAN-D4": 6.94, "B2GP-PLYP-D3(BJ)": 6.81}, "Hartree–Fock_orbitals_[binding_eV,kinetic_eV,electrons]": [[8.1, 51.2, 1], [8.5, 42.7, 1], [8.8, 36.1, 2], [8.9, 59.1, 1], [11.6, 85.8, 1, "moved to the ionisation energy"], [12.3, 35.3, 1], [12.4, 51.0, 1], [13.3, 105.3, 1], [13.8, 163.8, 1], [13.9, 99.8, 1], [13.9, 115.5, 1], [14.2, 39.2, 1], [14.2, 45.6, 2], [14.3, 69.7, 1], [14.5, 55.7, 1], [14.8, 61.8, 1], [14.9, 42.0, 3], [15.2, 60.9, 2], [15.2, 182.1, 1], [15.8, 89.6, 1], [15.9, 111.2, 1], [16.4, 45.0, 1], [16.5, 26.2, 1], [16.7, 37.7, 1], [17.1, 110.5, 1], [17.6, 170.2, 1], [18.0, 114.0, 1], [18.6, 50.5, 1], [19.2, 45.4, 1], [19.3, 32.4, 1], [19.3, 37.5, 1], [20.0, 36.9, 4], [26.1, 41.6, 4], [27.5, 37.8, 2], [31.8, 38.2, 2], [32.9, 56.3, 1], [33.8, 58.1, 1], [77.9, 114.2, 2], [79.6, 114.8, 1], [82.4, 115.2, 2], [83.7, 115.5, 1], [122.0, 60.3, 1], [125.6, 60.6, 1], [305.9, 435.9, 14], [423.4, 602.1, 2]], "BEB_cross_section_Å²": {"8 eV": 0.0749, "10 eV": 0.787, "12 eV": 1.7, "15 eV": 3.17, "20 eV": 6.59, "30 eV": 12.2, "50 eV": 17.5, "70 eV": 19.0, "100 eV": 19.0, "200 eV": 15.8, "500 eV": 9.77, "1000 eV": 6.06}, "its_peak": {"eV": 84, "Å²": 19.2}, "BEB_rate_coefficient_for_Maxwellian_electrons_m³_per_s": {"kT = 2 eV": {"value": 9e-16, "with_the_methods'_highest_and_lowest_ionisation_energies": [9e-16, 9.3e-16]}, "kT = 3 eV": {"value": 5.2e-15, "with_the_methods'_highest_and_lowest_ionisation_energies": [5.2e-15, 5.3e-15]}, "kT = 5 eV": {"value": 2.7e-14, "with_the_methods'_highest_and_lowest_ionisation_energies": [2.7e-14, 2.8e-14]}, "kT = 10 eV": {"value": 1.3e-13, "with_the_methods'_highest_and_lowest_ionisation_energies": [1.3e-13, 1.3e-13]}}, "on_G₀W₀'s_levels": {"G₀W₀_levels_[binding_eV,kinetic_eV,electrons,make-up]": [[7.2, 111.6, 1, "45% Co 3d, 37% C 2p"], [7.6, 69.1, 2, "78% C 2p"], [8.0, 148.1, 1, "68% Co 3d, 21% C 2p"], [8.1, 91.4, 1, "61% C 2p, 36% Co 3d"], [8.3, 142.1, 1, "66% Co 3d, 32% C 2p"], [8.8, 97.6, 1, "47% C 2p, 42% Co 3d"], [9.0, 173.1, 1, "76% Co 3d"], [9.2, 201.0, 1, "93% Co 3d"], [9.8, 164.9, 1, "73% Co 3d"], [10.4, 131.2, 1, "50% Co 3d, 32% C 2p"], [10.4, 176.8, 1, "76% Co 3d"], [12.6, 38.8, 1, "48% N 2p, 39% C 2p"], [12.7, 49.3, 1, "52% C 2p, 30% N 2p"], [12.8, 37.3, 2, "78% C 2p"], [12.8, 40.0, 3, "69% C 2p"], [12.8, 59.9, 1, "43% C 2p, 26% N 2p"], [13.5, 36.9, 3, "66% C 2p"], [13.5, 40.4, 2, "55% C 2p"], [13.5, 65.2, 1, "52% C 2p, 21% H 1s"], [13.8, 45.1, 1, "41% C 2p, 29% N 2p"], [13.9, 64.1, 1, "31% C 2p, 28% N 2p"], [15.9, 29.1, 3, "62% C 2p, 24% H 1s"], [16.0, 32.9, 1, "61% C 2p, 20% H 1s"], [17.2, 29.1, 1, "55% C 2p, 28% H 1s"], [17.2, 33.7, 1, "54% C 2p, 24% H 1s"], [17.3, 39.4, 2, "50% C 2p"], [17.7, 36.8, 4, "48% C 2p, 25% C 2s"], [22.1, 42.2, 4, "55% C 2s, 30% C 2p"], [24.6, 39.2, 2, "47% C 2s, 25% H 1s"], [26.6, 38.8, 2, "64% C 2s, 25% C 2p"], [28.6, 58.5, 2, "41% N 2s, 29% C 2s"], [66.5, 113.5, 3, "100% Co 3p", "DFT's"], [69.7, 114.8, 3, "99% Co 3p", "DFT's"], [104.7, 59.8, 1, "98% Co 3s", "DFT's"], [107.6, 60.3, 1, "98% Co 3s", "DFT's"], [279.9, 435.4, 14, "99% C 1s", "DFT's"], [392.8, 601.4, 2, "100% N 1s", "DFT's"]], "BEB_cross_section_Å²": {"8 eV": 0.0988, "10 eV": 0.827, "12 eV": 1.71, "15 eV": 3.76, "20 eV": 8.1, "30 eV": 14.8, "50 eV": 20.7, "70 eV": 22.3, "100 eV": 22.3, "200 eV": 18.6, "500 eV": 11.5, "1000 eV": 7.12}, "its_peak": {"eV": 82, "Å²": 22.5}, "BEB_rate_coefficient_for_Maxwellian_electrons_m³_per_s": {"kT = 2 eV": 1e-15, "kT = 3 eV": 6e-15, "kT = 5 eV": 3.2e-14, "kT = 10 eV": 1.5e-13}, "agreement": "Its first level, at 7.24 eV, is 4% above ωB97M-V's vertical ionisation energy without its spin–orbit shift. Its peak is 18% above that on Hartree–Fock's levels, and its rate at kT = 3 eV is 14% above theirs."}, "in_ωB97M-V": {"dipole_moment_D": 3.01, "mean_polarisability_Å³": 16.7}, "atoms_in_ωB97X-D3(BJ)_Å": "Co 0.000 0.000 0.000; C 0.420 0.193 -2.210; C 1.144 1.206 -1.515; C 0.207 2.035 -0.842; C -1.108 1.542 -1.132; C -0.970 0.411 -1.981; H 0.853 -0.591 -2.833; H 2.229 1.319 -1.493; H 0.446 2.908 -0.234; H -2.048 1.976 -0.790; H -1.787 -0.191 -2.380; C 0.954 -3.027 -0.160; C 0.466 -1.812 0.530; N 0.118 -1.217 1.509; H 0.239 -3.313 -0.944; H 1.918 -2.811 -0.640; H 1.071 -3.851 0.559", "notes_on_the_results": {"doubts": ["The methods disagree on the spin of CoCp(NCMe): the singlet is lower in B2GP-PLYP-D3(BJ), by up to 0.28 eV. The relaxed CoCp(NCMe) is taken as the triplet in every method.", "In the reference determinant of B2GP-PLYP-D3(BJ), CoCp(NCMe) is a mixture of spins (⟨S²⟩ is 2.48, against 2.00 for a pure triplet), which makes B2GP-PLYP-D3(BJ) less sure."]}, "run_times": ["ωB97X-D3(BJ) relaxations of a neutral species, with its vibrations, and its single points in four functionals and with spin–orbit coupling, and its ions at that structure, its Hartree–Fock orbitals and its dipole in small fields, in PySCF (17 atoms): 3,860 s on 8 vCPUs (Intel Xeon).", "ωB97X-D3(BJ) single points of a neutral and its cation, with the neutral's Hartree–Fock orbitals and G0W0 levels, in PySCF (17 atoms): 630 s on 8 vCPUs (AMD EPYC)."]}